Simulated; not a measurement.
{"formula": "NaPaCl5", "space_group": "C2/c", "property": "altermagnetism and spin splitting", "method": {"name": "r²SCAN+rVV10", "program": "dft", "known_error": "Its classing of a given order agreed with a second analysis for all 137 antiferromagnets in our tests, and r²SCAN overstated the largest splitting by 40% in the one metal that we set against photoemission (Yang et al., arXiv:2405.12575)."}, "notes": ["These values belong to the calculated collinear order, which may well not be the real one, and another order would have others.", "In the calculated order, spins are opposed in all of the Pa–Pa pairs at 5.20 Å and in none at 7.01 Å. The real crystal's pattern can be another.", "The splittings leave out spin–orbit coupling, and are between each band and the same band of the other spin at its k-point. A mean splitting is over a mesh of 251 k-points that is skewed to keep off the planes where symmetry allows no splitting. Bands are paired in order of energy, which understates a splitting where they cross.", "The remaining notes are on the crystal's structure and ground state.", "Few compounds of Pa have been made, so a missing competing phase is likelier than usual.", "A partly filled 5f shell has several states in r²SCAN, and a calculation can end in one that is up to 0.1 eV per atom above the lowest, with another gap and another ranking of the magnetic orders.", "The moments on protactinium are the spins alone, without the orbital moment, which opposes the spin and is usually as large or larger. The real moments on protactinium, and their order, may be quite different, or they may vanish.", "r²SCAN puts the filled 5f levels of protactinium too high and the empty ones too low, so the real gap may be much wider than r²SCAN's, as it was by 1.5 to 2 eV in our tests of three dioxides.", "With spin–orbit coupling a gap in r²SCAN+rVV10 is usually too narrow, so it needn't be nearer the real one than the gap without.", "r²SCAN+rVV10 can choose the wrong magnetic order, or give one to a crystal that really has none."], "caution": "Some of these results are doubtful; see the notes after them.", "values": {"is_altermagnet": true, "largest_spin_moment_within_a_sphere_μB": 0.92, "wave_type": "d", "mean_splitting_in_the_top_1_eV_of_filled_states_eV": 0.001, "mean_splitting_in_the_bottom_1_eV_of_empty_states_eV": 0.007, "largest_splitting_in_those_filled_states_eV": 0.003, "is_clearly_below_other_sorts_of_order": false, "best_other_order_less_best_altermagnet_meV_per_magnetic_atom": 0.0}, "structure": {"cell": {"a": 11.465, "b": 8.058, "c": 10.402, "beta": 116.22}, "sites": [["Na", "4e", 0, 0.4808, 0.25], ["Pa", "4a", 0, 0, 0], ["Cl", "4e", 0, 0.1129, 0.25], ["Cl", "8f", 0.0729, 0.2998, 0.9731], ["Cl", "8f", 0.2397, 0.0935, 0.6446]], "relaxed_in": "r²SCAN+rVV10", "starting_structure": "a calculated one from the Alexandria database"}, "ground_state": {"method": "r²SCAN+rVV10", "program": "dft", "energy_above_hull_meV_per_atom": 72, "magnetic_order": "antiferromagnetic", "kind_of_order_is_decided_in_this_method": false}, "notes_on_the_results": {"notes": ["It is an altermagnet, of d-wave type. No translation or inversion takes one spin's atoms to the other's, but a twofold rotation does. So the two spins' bands are split, with a sign that changes across two surfaces through Γ. Of the orders that were searched, the best that isn't an altermagnet lies within 0.5 meV per Pa of it, which is too close to rank. That compares the best order of each sort on the structure and k-points of the search's rougher runs, and so leaves out what each gains by relaxing. An order that alternates from cell to cell is no altermagnet. For each of the 5 distinct ways to double the cell, the one that is most like this order was also run, with no atom moved from this order's own relaxed structure. The lowest of those, which alternates across the (110) planes, lies within 0.5 meV per Pa of it, which is too close to rank. The energy that is given for the best other order counts the lowest of the doubled cells too.", "The remaining notes are on the crystal's structure and ground state.", "The magnetic order is undecided, since the lowest states are too close to rank with confidence.", "The gap depends on the order: in r²SCAN+rVV10 and on the same k-points, another state, with a net moment of 1.0 μB per formula unit, has a gap that is 0.12 eV narrower."]}, "run_times": {"this_property": ["r²SCAN+rVV10 single point with band energies (14 atoms, 98 k-points, bands at 125 k-points, spin-polarised): 73 s on 16 vCPUs (Intel Xeon).", "r²SCAN+rVV10 single point, 6 runs (spin-polarised): from 18 s (14 atoms, 4×4×4 k-mesh) to 78 s (28 atoms, 32 k-points) on 16 vCPUs (Intel Xeon), summing to 3.9 min.", "Together these used 82 vCPU-minutes."]}}